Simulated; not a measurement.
{"formula": "BaSrAg2S2F2", "space_group": "P4mm", "property": "phonon spectrum", "method": {"name": "harmonic phonons by finite displacements in r²SCAN", "program": "The DFT code for the forces and phonopy 4.13 for the interpolation, with our own scripts for the force constants and sums", "known_error": "In our tests of r²SCAN on insulators without moments, the highest optical frequency at Γ, without any longitudinal shift, was typically 1.3% from the measured one (91 crystals) and the entropy at 298 K 1.2% (62), with nine in ten within about 6 and 4%, but one soft polar mode was 30% too low."}, "notes": ["The force constants are from frozen waves at 7 distinct wavevectors, on a superlattice that is at least 11 Å across.", "The LO–TO splitting is from Born charges and ε∞ found by perturbation theory with r²SCAN.", "The optical frequencies at Γ are without the shift of the longitudinal modes.", "The sums over the modes are given whether or not the crystal survives to each temperature, and leave out anharmonicity and thermal expansion.", "An instability between the calculated wavevectors could be missed, as could a weak one to a uniform strain.", "The Debye temperature is that of a Debye spectrum with the same mean frequency, and can lie far from the usual one, which rests on the sound waves.", "The dispersion's lines are in the reciprocal axes of the conventional cell, and run from Γ up to the wave that doubles the primitive cell. A point with * is interpolated, which is least sure for the lowest branches, and can make a real mode imaginary. At ζ = 0 the longitudinal modes have their shift for that direction.", "The remaining notes are on the crystal's structure and ground state.", "r²SCAN puts Cu's and Ag's filled d levels too high, so such a compound's gap is typically 0.6 to 1.1 eV too narrow, and can close."], "values": {"has_imaginary_modes": false, "highest_frequency_cm-1": 366, "optical_frequencies_at_gamma_cm-1": [39, 39, 60, 86, 86, 90, 97, 97, 126, 126, 152, 167, 186, 186, 217, 217, 222, 251, 280, 280, 305], "highest_longitudinal_frequency_at_gamma_cm-1": 366, "frequencies_at_zone_boundary_cm-1": {"M": [20, 30, 56, 56, 82, 91, 98, 102, 102, 111, 152, 152, 191, 199, 201, 201, 205, 212, 229, 229, 237, 237, 312, 316], "A": [20, 30, 56, 56, 86, 94, 95, 102, 102, 108, 153, 153, 191, 199, 204, 204, 205, 212, 224, 224, 240, 240, 311, 316], "Z": [28, 28, 41, 41, 57, 60, 69, 85, 85, 92, 92, 126, 126, 152, 186, 186, 217, 217, 222, 233, 250, 280, 280, 366], "R": [55, 58, 68, 69, 74, 75, 78, 80, 84, 91, 145, 151, 158, 162, 180, 188, 228, 234, 245, 250, 250, 251, 282, 283], "X": [57, 61, 67, 68, 70, 70, 79, 85, 87, 98, 145, 147, 154, 162, 187, 195, 219, 224, 248, 250, 251, 254, 283, 284]}, "dispersion_cm-1": {"(ζ, 0, 0)": {"ζ = 0": [0, 0, 0, 39, 43, 60, 86, 86, 90, 97, 98, 126, 152, 167, 173, 186, 187, 217, 222, 251, 279, 280, 281, 305], "ζ = 1/8*": [20, 24, 38, 46, 52, 60, 81, 86, 92, 95, 109, 128, 149, 170, 177, 184, 193, 219, 223, 247, 278, 278, 282, 300], "ζ = 1/4*": [38, 46, 52, 60, 60, 75, 82, 85, 89, 91, 131, 134, 144, 177, 179, 185, 206, 225, 226, 243, 271, 272, 284, 292], "ζ = 3/8*": [54, 56, 61, 62, 73, 74, 79, 83, 88, 99, 141, 144, 148, 169, 184, 192, 216, 224, 237, 244, 261, 263, 284, 286], "ζ = 1/2": [57, 61, 67, 68, 70, 70, 79, 85, 87, 98, 145, 147, 154, 162, 187, 195, 219, 224, 248, 250, 251, 254, 283, 284]}, "(ζ, ζ, 0)": {"ζ = 0": [0, 0, 0, 39, 43, 60, 86, 86, 90, 97, 98, 126, 152, 167, 173, 186, 187, 217, 222, 251, 279, 280, 281, 305], "ζ = 1/8*": [25, 33, 49, 52, 58, 60, 76, 87, 93, 104, 108, 140, 147, 172, 179, 191, 193, 215, 225, 244, 271, 280, 285, 298], "ζ = 1/4*": [27, 56, 57, 70, 72, 73, 77, 91, 96, 116, 126, 143, 170, 181, 194, 201, 208, 211, 230, 235, 244, 264, 296, 302], "ζ = 3/8*": [25, 45, 57, 58, 78, 83, 95, 95, 103, 114, 145, 150, 191, 193, 200, 205, 207, 212, 224, 230, 235, 246, 307, 312], "ζ = 1/2": [20, 30, 56, 56, 82, 91, 98, 102, 102, 111, 152, 152, 191, 199, 201, 201, 205, 212, 229, 229, 237, 237, 312, 316]}, "(0, 0, ζ)": {"ζ = 0": [0, 0, 0, 39, 39, 60, 86, 86, 93, 97, 97, 126, 126, 152, 186, 186, 217, 217, 222, 231, 251, 280, 280, 366], "ζ = 1/8*": [10, 10, 17, 39, 39, 60, 86, 86, 91, 96, 96, 126, 126, 152, 186, 186, 217, 217, 222, 231, 251, 280, 280, 366], "ζ = 1/4*": [20, 20, 33, 40, 40, 60, 85, 86, 86, 95, 95, 126, 126, 152, 186, 186, 217, 217, 222, 232, 250, 280, 280, 366], "ζ = 3/8*": [26, 26, 40, 40, 48, 60, 76, 85, 85, 93, 93, 126, 126, 152, 186, 186, 217, 217, 222, 233, 250, 280, 280, 366], "ζ = 1/2": [28, 28, 41, 41, 57, 60, 69, 85, 85, 92, 92, 126, 126, 152, 186, 186, 217, 217, 222, 233, 250, 280, 280, 366]}}, "density_of_states": {"bin_width_cm-1": 20, "percent_of_modes": [0, 4, 12, 9, 14, 4, 2, 8, 4, 9, 7, 10, 6, 4, 5, 3, 0, 0, 0]}, "mean_frequency_cm-1": 155, "mean_frequency_by_element_cm-1": {"Ag": 71, "Ba": 104, "Sr": 123, "S": 193, "F": 244}, "debye_temperature_of_the_mean_frequency_K": 298, "widest_gap_cm-1": 0, "zero_point_energy_meV_per_atom": 28.8, "vibrational_free_energy_meV_per_atom": {"50 K": 28, "100 K": 23, "200 K": 0, "298 K": -33, "600 K": -179, "1000 K": -432}, "vibrational_entropy_J_per_K_mol_atoms": {"50 K": 5.7, "100 K": 14.5, "200 K": 28.1, "298 K": 37.2, "600 K": 54.1, "1000 K": 66.7}, "isochoric_heat_capacity_J_per_K_mol_atoms": {"50 K": 9.0, "100 K": 16.6, "200 K": 22.0, "298 K": 23.5, "600 K": 24.6, "1000 K": 24.8}, "isochoric_specific_heat_at_298_K_J_per_g_K": 0.347, "mean_on_site_force_constant_N_per_m": {"Ag": 40, "Ba": 103, "Sr": 90, "S": 74, "F": 70}, "rms_displacement_along_one_axis_at_298_K_Å": {"Ag": 0.154, "Ba": 0.093, "Sr": 0.098, "S": 0.103, "F": 0.106}, "rms_displacement_along_one_axis_at_0_K_Å": {"Ag": 0.052, "Ba": 0.038, "Sr": 0.043, "S": 0.055, "F": 0.064}, "rms_displacement_by_axis_at_298_K_Å": {"Ag": {"c": 0.144, "perpendicular to c": 0.158}, "Ba": {"c": 0.099, "perpendicular to c": 0.089}, "Sr": {"c": 0.099, "perpendicular to c": 0.098}, "S": {"c": 0.105, "perpendicular to c": 0.102}, "F": {"c": 0.111, "perpendicular to c": 0.104}}}, "structure": {"cell": {"a": 4.155, "c": 9.253}, "sites": [["Ag", "2c", 0.5, 0, 0], ["Ba", "1a", 0, 0, 0.3447], ["Sr", "1b", 0.5, 0.5, 0.666], ["S", "1a", 0, 0, 0.8176], ["S", "1b", 0.5, 0.5, 0.1862], ["F", "2c", 0.5, 0, 0.5192]], "relaxed_in": "r²SCAN", "starting_structure": "a calculated one from the Open Quantum Materials Database"}, "ground_state": {"method": "r²SCAN", "program": "dft", "energy_above_hull_meV_per_atom": 6, "magnetic_order": "none"}, "notes_on_the_results": {"notes": ["The zone's boundary is listed only where a wave doubles the cell. The softest mode there has 100% of its kinetic energy on Ag, and moves the atoms mostly perpendicular to c. Ag moves furthest.", "The spectrum has no gap wider than 6 cm⁻¹."]}, "run_times": {"this_property": ["r²SCAN single point, 13 runs (8 atoms, 144 k-points): 14 to 24 s each on 4 vCPUs (AMD EPYC), summing to 4.7 min.", "r²SCAN single point, 44 runs: from 12 s (16 atoms, 72 k-points) to 52 s (32 atoms, 36 k-points) on 16 vCPUs (AMD EPYC), summing to 16 min.", "r²SCAN DFPT permittivity and Born charges with their ground state (8 atoms, 100 k-points, further k-points of its own for the field's response): 37 s on 4 vCPUs (AMD EPYC).", "phonopy, phonon spectrum and thermal properties from given force constants (8 atoms): 1 s on 4 vCPUs (Intel Xeon).", "phonopy, phonon density of states from given force constants (8 atoms): 1 s on 4 vCPUs (Intel Xeon).", "phonopy, phonon dispersion from given force constants (8 atoms): 1 s on 4 vCPUs (Intel Xeon).", "Together these used 4.6 vCPU-hours."]}}